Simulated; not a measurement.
{"formula": "Zr4TiBi", "space_group": "C2/c", "property": "optical response and colour of a metal", "method": {"name": "r²SCAN", "program": "dft", "known_error": "In our tests on 21 metals, its reflectance near 633 nm missed the measured one by 4 percentage points in the median, but by 19 to 28 in copper, TiN and AuAl₂, and in an earlier test by 38 in VN."}, "notes": ["The spectrum is that of independent particles, without local fields or spin–orbit coupling. The free electrons' damping isn't calculated, but taken as 0.1 eV. The transitions between bands are smeared by 0.1 eV, and their lifetimes, which would smooth peaks and dips, are left out.", "A reflectance is a flat surface's at normal incidence, and the colour is that of its mirror reflection in daylight. They and ε are means over polarisations. The film is free-standing and has that mean ε, and the sunlight is AM1.5G. The sphere is far smaller than the wavelength, and a value for a range is a mean over photon energy.", "The lowest plasmon is taken as the first energy at which ε₁ rises through zero with an ε₂ under 2, or under 5 if that zero is sharp. The strongest peak of energy loss can lie far higher. Over 8 eV ε₁ often grazes zero, so the plasmon can be many eV wide, and another zero could have counted. Its energy hasn't been tested against measurement."], "structure": {"cell": {"a": 8.13, "b": 12.748, "c": 5.744, "beta": 111.47}, "sites": [["Zr", "8f", 0.0986, 0.1869, 0.0635], ["Zr", "8f", 0.2109, 0.4111, 0.3579], ["Ti", "4e", 0, 0.9987, 0.25], ["Bi", "4e", 0, 0.6148, 0.25]], "relaxed_in": "r²SCAN", "starting_structure": "a calculated one from the Alexandria database"}, "values": {"unscreened_plasma_energy_of_free_electrons_eV": 1.95, "least_unscreened_plasma_energy_over_polarisations_eV": 1.5, "polarisation_of_plasmon_and_onset": "in the direction in which the crystal conducts best", "lowest_plasmon_eV": 16.47, "interband_onset_eV": null, "reflectance_percent": {"450 nm": 51, "550 nm": 55, "633 nm": 57, "650 nm": 57}, "permittivity_at_633_nm": {"ε1": -0.34, "ε2": 24}, "interband_ε2": {"0.5 eV": 77, "0.75 eV": 57, "1 eV": 42, "1.25 eV": 34, "1.5 eV": 29, "2 eV": 23, "3 eV": 16, "5 eV": 9.5}, "plasmonic_quality_−ε1/ε2_at_633_nm": 0.01, "colour_CIELAB": {"L*": 79, "a*": 0, "b*": 4, "C*": 4}, "sunlight_absorbed_by_an_opaque_piece_percent": 41, "daylight_through_a_10_nm_film_percent": 21, "width_of_hyperbolic_range_eV": 0.0, "absorption_of_a_small_sphere_in_water_um2_per_um3": {"400 to 700 nm": 14, "700 to 1350 nm": 4.5}, "mean_interband_ε2_from_800_to_2500_nm": 46}, "ground_state": {"method": "r²SCAN", "program": "dft", "energy_above_hull_meV_per_atom": 113, "magnetic_order": "none"}, "notes_on_the_results": {"notes": ["The free electrons' plasma energy is 1.95 eV (2.3 nearly perpendicular to the ab plane, 2.0 at 6° from a and 1.5 along b). The plasmon is given for light polarised in the direction in which the crystal conducts best. That polarisation's ε₁ first rises through zero at 0.71 eV, but with an ε₂ of 57 that is too damped to count as a plasmon. The lowest zero that is sharp, or has little loss, is the plasmon at 16.47 eV.", "For light polarised in the direction in which the crystal conducts best, the ε₂ of the transitions between bands is already over 1 at 0.3 eV, the lowest energy that is looked at, so no onset is given. A clear window, in which it stays under 1 just above the plasmon, is looked for only where the plasmon lies under 5 eV.", "At 633 nm, by axis, ε is −2.7 + 25i at 28° from a, −1.0 + 25i along b and 2.7 + 22i at 50° from c. Depending on the polarisation, the reflectance runs from 53 to 59%, a contrast of 5 points by the unrounded values.", "The absorption of a small sphere of it in water has no strong, clear peak between 0.5 and 5 eV, but rises to 57 μm² per μm³ by 5 eV. The sphere's plasmon needs ε₁ near −3.5 and a small ε₂.", "From 0.81 eV to 3.49 eV, ε₁ is negative for one polarisation and positive for another, and that is the widest of several such stretches. But to count as hyperbolic it has to be larger in size than ε₂ in both, and no such range is 0.05 eV wide. Within that stretch it comes nearest at 2.01 eV, where ε is −3.0 + 24i at 27° from a and 2.8 + 22i at 49° from c."]}, "run_times": {"this_property": ["r²SCAN single point with independent-particle optics (12 atoms, 216 k-points, 108-point k-mesh for the optics, 204 bands, k·p interpolation between the k-points): 73 s on 16 vCPUs (Intel Xeon)."]}}